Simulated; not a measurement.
{"material": "amorphous Ti₆₀Zr₂₅Al₁₅ oxide", "nominal_atomic_percent": {"Al": 5.13, "O": 65.81, "Ti": 20.51, "Zr": 8.55}, "how_its_cells_were_made": "The learned potential PET-MAD-S 1.6 cooled 6 melts of about 99 atoms (starting temperature 3300 to 3800 K) at 74 to 85 K/ps, with its pressure corrected to DFT's, to 45% of their starting temperature, and then to 300 K in a few ps. VASP, in r²SCAN+rVV10 without spin, then relaxed each glass's atoms and volume at 0 K. Springs kept the hot anions from pairing. So fast a quench leaves more disorder than a real glass has, and the composition may really crystallise or unmix.", "cell": "Number 2 of 6. One cell's values scatter about the glass's.", "atoms_in_the_cell": {"Al": 4, "O": 66, "Ti": 21, "Zr": 9}, "structure": {"method": "A learned potential's quench, last relaxed in r²SCAN+rVV10 by our DFT code.", "cubic_cell_side_angstrom": 10.399, "positions_angstrom": {"Al": [[6.35, 7.11, 5.08], [3.79, 5.08, 1.58], [4.5, 4.91, 8.52], [5.04, 7.91, 2.36]], "O": [[9.26, 10.31, 2.65], [6.81, 2.46, 5.47], [7.06, 6.8, 6.72], [3.76, 6.87, 1.7], [0.07, 10.01, 7.99], [2.69, 3.68, 1.07], [6.93, 0.33, 3.39], [1.96, 1.68, 3.34], [2.59, 9.05, 0.77], [5.82, 5.49, 4.44], [8.19, 8.64, 0.98], [5.93, 7.36, 0.56], [0.1, 2.62, 6.69], [10.27, 4.73, 0.97], [4.78, 7.57, 5.77], [4.43, 2.99, 4.45], [9.97, 4.97, 6.31], [1.87, 6.11, 7.27], [7.25, 8.91, 8.39], [4.67, 6.8, 8.29], [0.65, 4.1, 3.3], [2.03, 6.24, 10.03], [10.14, 2.22, 1.33], [0.93, 6.58, 3.99], [1.54, 0.82, 5.64], [6.31, 1.48, 8.12], [1.99, 8.5, 5.85], [9.94, 7.69, 6.33], [7.78, 5.72, 1.85], [6.49, 7.83, 3.41], [5.52, 4.61, 1.79], [2.23, 1.11, 0.78], [3.82, 8.6, 3.55], [4.67, 1.84, 9.91], [0.05, 9.94, 0.17], [4.04, 0.44, 4.51], [8.61, 0.94, 6.85], [7.09, 0.84, 0.58], [7.86, 3.31, 0.61], [8.67, 2.1, 9.13], [4.62, 1.5, 2.27], [4.9, 4.5, 6.79], [2.43, 3.71, 5.76], [0.82, 2.51, 9.21], [2.73, 0.82, 8.72], [6.9, 2.84, 3.03], [4.88, 9.23, 9.17], [1.21, 9.51, 3.32], [7.25, 8.9, 5.5], [7.74, 4.06, 7.14], [9.48, 1.99, 4.02], [4.44, 5.44, 10.23], [10.09, 7.26, 8.72], [4.16, 1.85, 6.81], [0.12, 7.18, 1.32], [9.61, 9.78, 5.02], [3.31, 5.03, 3.36], [6.0, 3.92, 9.1], [9.23, 7.81, 3.44], [4.7, 9.7, 6.82], [5.03, 9.46, 1.48], [3.01, 3.84, 8.64], [2.26, 8.55, 8.76], [10.1, 4.72, 8.9], [7.75, 5.91, 9.44], [8.51, 4.75, 4.1]], "Ti": [[6.69, 2.34, 9.8], [5.55, 1.6, 3.73], [6.13, 3.1, 6.98], [0.37, 0.63, 4.19], [2.97, 1.92, 5.36], [9.84, 8.91, 1.52], [5.62, 8.16, 7.55], [3.94, 4.66, 4.91], [0.31, 6.19, 10.16], [1.73, 10.03, 9.9], [3.69, 9.02, 5.3], [1.3, 2.98, 2.17], [1.19, 7.71, 7.51], [6.82, 4.72, 3.08], [9.67, 3.31, 10.19], [2.92, 2.42, 9.93], [4.53, 0.66, 8.18], [0.47, 8.12, 4.59], [9.99, 1.38, 7.98], [7.92, 9.2, 3.81], [6.56, 5.6, 0.3]], "Zr": [[1.23, 4.15, 7.47], [3.7, 7.5, 10.12], [8.71, 5.93, 7.58], [8.87, 3.3, 5.55], [8.27, 1.67, 2.14], [9.87, 5.73, 2.82], [8.73, 9.37, 6.95], [3.23, 10.38, 2.34], [6.56, 9.32, 0.06]]}}, "density": {"method": "The volume that VASP's r²SCAN+rVV10 gave after the learned potential's quench.", "known_error": "It was 4% from the measured density (root mean square) in 45 oxide glasses and dense films.", "g_per_cm3": 4.42}, "thermal_conductivity": {"method": "Calculated by the harmonic theory of Allen and Feldman, in r²SCAN+rVV10 without spin, by our plane-wave PAW DFT code. That relaxed the cell's atoms again at its volume, to 0.003 eV/Å, and found its force constants by perturbation theory, at 500 eV and Γ. They were interpolated to 4×4×4 wavevectors, with the long-ranged forces of the Born charges. A mode's diffusivity sums its couplings to the others by the heat flux, and we gave that sum's delta function a Gaussian's standard deviation of 1.3 meV, which is four spacings of the lower half of the modes. The modes have Bose–Einstein statistics, and the structure is frozen at every temperature. Anharmonicity, the long free paths of sound waves, any electrons' heat and a film's interfaces are left out.", "known_error": "It usually reads low, and it failed its check on films. For about 55 bulk oxide glasses at room temperature, it gave a median 0.8 of the measured value, and 0.65 to 1.1 for eight in ten. About a quarter of those were measured as diffusivities, which we multiplied by our own heat capacities. For 19 oxide and nitride films the median was 0.8 too, but that range was 0.5 to 1.6, and it predicted the changes between one laboratory's films no better than assuming none. In–Zn and In–Ga–Zn oxides read 0.45 to 0.75, and no oxide of Hf or Zr could be checked. Other temperatures are nearly unchecked, and the cold values can be much lower still, as Si₃N₄'s was at 100 K.", "at_300_k_w_per_m_k": 1.15, "along_x_y_and_z_at_300_k_w_per_m_k": [1.12, 1.14, 1.2], "by_temperature_w_per_m_k": {"100 K": 0.501, "150 K": 0.744, "200 K": 0.926, "250 K": 1.06, "300 K": 1.15, "400 K": 1.27, "500 K": 1.34, "600 K": 1.38}}, "dielectric_response": {"method": "Perturbation theory in r²SCAN+rVV10 by our DFT code, on a shifted 2×2×2 mesh, with the ions' part from the harmonic modes at Γ. One soft mode can dominate that part in a cell.", "known_error": "These weren't themselves checked against measurements. In 356 oxide cells both constants were a median 2% above those of a method in VASP, whose static constant erred by about 25% against measured oxides. That one was 1.6 to 1.8 times too high for five of nine films with much La or Zr, and only 0.4 to 0.6 of the four highest measured constants, those of Nb₂O₅, SrTa₂O₆, LaLuO₃ and a bismuth borate.", "electronic_dielectric_constant": 5.07, "static_dielectric_constant": 27.3, "mean_born_charges_e": {"Al": 3.35, "O": -2.51, "Ti": 4.88, "Zr": 5.51}}, "run_times": ["r²SCAN+rVV10 relaxation, perturbation theory with a field and Allen–Feldman sums in our DFT code (100 atoms): 508 s on 16 vCPUs (AMD EPYC)."]}